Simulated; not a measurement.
{"formula": "NbPd4Au", "space_group": "C2/m", "property": "Mössbauer parameters", "of": {"nucleus": "197Au"}, "method": {"name": "r²SCAN", "program": "dft", "known_error": "Those of linear gold(I) were 11 to 38% too small, and those of square-planar gold(III) up to 1.9 mm/s off, most of all where the measured one is near zero."}, "notes": ["Spin–orbit coupling is left out, which can move the gradients at and beside Au. In our tests it moved some heavy elements' by next to nothing, and Bi's in Bi₂Se₃ by over half."], "values": {"sites": {"Au": {"isomer_shift_mm_per_s": null, "quadrupole_splitting_mm_per_s": 1.77, "Vzz_1e21_V_per_m2": 16.2, "asymmetry": 0.44, "Vzz_axis": "towards a neighbouring Nb"}}}, "structure": {"cell": {"a": 4.863, "b": 8.391, "c": 4.832, "beta": 108.37}, "sites": [["Nb", "2a", 0, 0, 0], ["Pd", "4g", 0, 0.3333, 0], ["Pd", "4h", 0, 0.1636, 0.5], ["Au", "2d", 0, 0.5, 0.5]], "relaxed_in": "r²SCAN", "starting_structure": "a calculated one from the Alexandria database"}, "ground_state": {"method": "r²SCAN", "program": "dft", "energy_above_hull_meV_per_atom": 83, "magnetic_order": "none"}, "notes_on_the_results": {"notes": ["The parameters are for atoms at rest. Velocities are for the γ ray of 77.3 keV. The splitting has the sign of eQVzz, for the ground level's tabulated quadrupole moment Q of +547 mb (Stone, IAEA, INDC(NDS)-0833, 2021).", "At Au the isomer shift comes out as +2.27 mm/s.", "By Löwdin's projections in the DFT code, Au's d orbitals hold 9.62 electrons, and dxy + dx²−y² − (dxz + dyz)/2 − dz² is +0.09, with z along the axis of Vzz. These counts move charge from anions to cations, so they compare only between sites with like neighbours, and to about 0.03 electron. A positive imbalance makes Vzz more positive, but uneven p orbitals, which aren't counted, often outweigh it.", "The isomer shift is against a source in Pt, from the density at the nucleus by a straight line that is fitted to the measured shifts of 12 sites. It misses those by nearly a fifth of their range, so the shift isn't given as a value."]}, "run_times": {"this_property": ["r²SCAN single point with electric field gradients (6 atoms, 4,500 k-points): 58 s on 16 vCPUs (Intel Xeon).", "r²SCAN single point with electric field gradients on a coarser k-mesh as a check (6 atoms, 13×13×13 k-mesh): 58 s on 4 vCPUs (Intel Xeon).", "r²SCAN single point (6 atoms, 10×10×10 k-mesh): 35 s on 4 vCPUs (AMD EPYC).", "Together these used 22 vCPU-minutes."]}}